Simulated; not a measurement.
{"formula": "HfTi3N4", "space_group": "Pm-3m", "property": "phonon-limited electrical resistivity", "method": {"name": "Harmonic phonons and their coupling to the electrons by linear response in PBEsol, with spin–orbit coupling, and then the Boltzmann equation, whose result our own script scales to the converged plasma energy", "program": "dft", "known_error": "In our tests on 16 heavy metals it gave 0.6 to 1.3 times the measured resistivities, and typically 0.85 times."}, "notes": ["The resistivity is the ordered model's. Scattering by disorder is left out, and can far outweigh the phonons', so the disordered alloy's may be many times higher.", "The mesh of phonons stands for a supercell 13 Å wide. The electrons' smearing of 0.4 eV, with which the phonons were calculated, can hide a weak charge-density wave.", "The wire is a square one along an edge of the cubic cell, whose walls scatter every electron diffusely. Wires in other directions may differ: in our two tests on cubic metals, they gave up to 7% more in NiAl, and about twice as much in ReO₃.", "In our tests on 19 superconductors, which were without spin–orbit coupling, λ in PBEsol missed the value inferred from experiment by a factor of 1.4 on average.", "It's in PBEsol since the DFT code's linear response in r²SCAN doesn't take spin–orbit coupling."], "caution": "Some of these results are doubtful; see the notes after them.", "values": {"resistivity_300K_microohm_cm": 18, "resistivity_rise_300K_percent_per_K": 0.42, "resistivity_77K_microohm_cm": 1.6, "resistivity_of_8nm_wire_along_best_of_three_axes_300K_microohm_cm": 22, "current_weighted_mean_free_path_300K_nm": 3.7, "drude_lifetime_300K_fs": 4.7, "electronic_thermal_conductivity_by_wiedemann_franz_300K_W_per_m_K": 42, "plasma_energy_eV": 7.7, "root_mean_square_fermi_speed_1e6_m_per_s": 0.74, "states_of_both_spins_at_fermi_level_per_eV_per_atom": 0.41, "electron_phonon_coupling_lambda": 0.75, "transport_electron_phonon_coupling": 1.02, "phonon_energy_below_which_half_of_the_transport_coupling_lies_meV": 26, "phonon_energy_below_which_half_of_the_resistivity_at_77K_lies_meV": 22}, "structure": {"cell": {"a": 4.325}, "sites": [["Hf", "1a", 0, 0, 0], ["Ti", "3c", 0, 0.5, 0.5], ["N", "1b", 0.5, 0.5, 0.5], ["N", "3d", 0.5, 0, 0]], "relaxed_in": "r²SCAN", "starting_structure": "an ordered model of a disordered alloy, made by putting other elements into a structure from the Materials Project or the Crystallography Open Database and relaxing it with the learned potential PET-OMat"}, "ground_state": {"method": "r²SCAN", "program": "dft", "energy_above_hull_meV_per_atom": 37, "magnetic_order": "none"}, "notes_on_the_results": {"notes": ["The values aren't for the structure given, but for the one to which it relaxes again in PBEsol without spin–orbit coupling, where its volume is 1.9% smaller.", "In μΩ cm, the resistivity is 1207 times the transport coupling, λ_tr, over the square of the plasma energy in eV, times 0.86 for how fully 300 K excites the phonons, and times 0.97 for the rest: the current favours the states that scatter least, and the bands change within kT of the Fermi level. The rise with temperature and the value at 77 K are by Ziman's formula, which at 77 K lay 10 to 80% above the full Boltzmann equation in our tests.", "The mean free path isn't scaled to the converged plasma energy, and its convergence with the mesh for the Fermi surface wasn't checked. With an eighth of the points on the mesh for the Fermi surface, the resistivity comes out 4% lower, and the wire's differs by 1%. The full mesh's density of states is within 3% of the converged one. The phonons' own mesh wasn't refined. The phonons were calculated directly at none of the wavevectors that would double the primitive cell, so an instability there could be missed.", "The remaining notes are on the crystal's structure and ground state.", "Another structure of this formula, one from Alexandria in space group Cmmm, lies 6 meV per atom below the crystal."]}, "run_times": {"this_property": ["PBEsol single point, 2 runs (8 atoms): 4 s (108 k-points) and 6 s (1,024 k-points) on 4 vCPUs (AMD EPYC).", "PBEsol relaxation (8 atoms, 500 k-points, 4 steps): 7 s on 4 vCPUs (AMD EPYC).", "PBEsol+SOC DFPT electron–phonon coupling with its ground state, Boltzmann resistivity and Eliashberg equations (8 atoms, 9×9×9 k-mesh, 3×3×3 q-mesh, 20×20×20 fine k- and q-mesh): 1.9 h on 60 vCPUs (Intel Xeon).", "Together these used 116 vCPU-hours."]}}